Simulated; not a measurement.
{"formula": "LaTaO4", "space_group": "I4_1/a", "property": "Seebeck coefficient against doping and temperature", "of": {"carriers": "holes"}, "method": {"name": "Boltzmann equation at a constant relaxation time, on HSE06's bands with spin–orbit coupling, as our own script fitted them to its levels and r²SCAN's", "program": "The DFT code and BoltzTraP2 26.3.1", "known_error": "In our only tests with gaps over 1 eV in r²SCAN, on three oxides and TiCoSb, whose gaps reach 2.2 eV, it fell short of all 14 measured coefficients, typically by a third."}, "notes": ["BoltzTraP2 interpolated the bands from 187 k-points that symmetry leaves distinct, and misses further points near the edges by about 1 meV.", "Each mass is that of one parabolic band with as many holes and the same conductivity or Seebeck coefficient.", "The values without an axis are for grains of all orientations side by side.", "While one sign of carrier conducts, the coefficient depends on how the relaxation time changes with energy, and not on its length. The second set of values has scattering in proportion to the density of states, which in doped crystals missed measurements by more, nearly always falling short, and sometimes had the wrong sign.", "Doping only moves the Fermi level in the static crystal's bands, which is crude at 10²¹ per cm³. Phonon drag and polarons are left out, and whether the crystal can be so doped or so heated isn't calculated.", "The remaining notes are on the crystal's structure and ground state.", "In a wide-gap oxide of Ti, V, Nb, Ta, Mo or W, the gap in r²SCAN is typically 0 to 15% below the measured edge of absorption, by our tests."], "caution": "Some of these results are doubtful; see the notes after them.", "values": {"net_doping_per_cm3": [1e+18, 1e+19, 1e+20, 1e+21], "seebeck_coefficient_microvolt_per_K": {"300 K": [771, 572, 375, 181], "600 K": [828, 630, 432, 233], "900 K": [860, 662, 464, 265]}, "seebeck_coefficient_with_scattering_by_density_of_states_microvolt_per_K": {"300 K": [724, 526, 330, 148], "600 K": [804, 606, 408, 213], "900 K": [847, 649, 450, 254]}, "seebeck_coefficient_by_axis_microvolt_per_K": {"a": {"300 K": [770, 572, 374, 180], "600 K": [829, 630, 432, 234], "900 K": [860, 661, 463, 264]}, "c": {"300 K": [773, 575, 377, 184], "600 K": [827, 629, 430, 232], "900 K": [863, 665, 466, 268]}}, "conductivity_over_relaxation_time_1e18_per_ohm_m_s": {"300 K": [0.0085, 0.085, 0.85, 7.8], "600 K": [0.006, 0.06, 0.6, 5.7], "900 K": [0.0046, 0.046, 0.46, 4.4]}, "conductivity_over_relaxation_time_by_axis_1e18_per_ohm_m_s": {"a": {"300 K": [0.011, 0.11, 1.1, 9.8], "600 K": [0.0076, 0.075, 0.75, 7.1], "900 K": [0.0058, 0.058, 0.58, 5.5]}, "c": {"300 K": [0.0042, 0.042, 0.42, 3.9], "600 K": [0.003, 0.03, 0.3, 2.8], "900 K": [0.0023, 0.023, 0.23, 2.2]}}, "fermi_level_below_the_valence_band_top_eV": {"300 K": [-0.17, -0.11, -0.05, 0.02], "600 K": [-0.4, -0.28, -0.16, -0.04], "900 K": [-0.65, -0.47, -0.29, -0.1]}, "conductivity_mass_in_electron_masses": {"300 K": [3.3, 3.3, 3.3, 3.6], "600 K": [4.7, 4.7, 4.7, 5.0], "900 K": [6.1, 6.1, 6.1, 6.4]}, "seebeck_mass_in_electron_masses": {"300 K": [8.6, 8.6, 8.5, 8.1], "600 K": [6.7, 6.7, 6.7, 6.4], "900 K": [5.7, 5.7, 5.7, 5.5]}, "highest_power_factor_over_relaxation_time_1e10_W_per_m_K2_s": {"300 K": 26, "600 K": 31, "900 K": 31}, "doping_at_that_power_factor_per_cm3": {"300 K": 1e+21, "600 K": 1e+21, "900 K": 1e+21}, "seebeck_coefficient_at_that_power_factor_microvolt_per_K": {"300 K": 181, "600 K": 233, "900 K": 265}, "gap_of_these_bands_eV": 6.34}, "structure": {"origin_choice": 2, "cell": {"a": 5.408, "c": 11.606}, "sites": [["La", "4a", 0, 0.25, 0.125], ["Ta", "4b", 0, 0.25, 0.625], ["O", "16f", 0.1621, 0.0079, 0.7116]], "relaxed_in": "r²SCAN", "starting_structure": "a calculated one from the Alexandria database"}, "ground_state": {"method": "r²SCAN", "program": "dft", "energy_above_hull_meV_per_atom": 13, "magnetic_order": "none"}, "notes_on_the_results": {"notes": ["The bands are r²SCAN's, corrected by a fit to HSE06's own levels at 55 k-points. Near the edges the fit misses a point that is left out of it by about 7 meV, on average.", "The bands have a gap of 6.34 eV, against a gap of 5.17 eV in r²SCAN with spin–orbit coupling. HSE06 places f bands only roughly, so these results would be unreliable if the narrow f bands of La lay near a band edge, which this calculation doesn't tell.", "Within 0.3 eV of their top, the valence bands have maxima at a point near k = (0, 0, 0.58) (2 valleys), at a point near k = (0.01, 0.35, 1) (4 valleys), at the zone-boundary point k = (0, 0, 1) (one valley, 0.02 eV lower) and at a point near k = (0.25, 0.08, 1) (4 valleys, 0.26 eV lower). Here k is in the reciprocal axes of the conventional cell. Near the conduction band's bottom the fit misses one of HSE06's own levels by 26 meV. Valleys with a barrier of under 15 meV between them count as one.", "The highest power factor is sought among the dopings of 10¹⁷ to 10²¹ per cm³ that give the coefficient the carriers' own sign, and leave the Fermi level within 0.5 eV of the gap. At 300, 600 and 900 K it is still rising at one of those limits.", "The remaining notes are on the crystal's structure and ground state.", "The crystal lies 13 meV per atom above another structure of this formula, a measured one (COD 1528966) in space group P2_1/c."]}, "run_times": {"this_property": ["r²SCAN+SOC single point with band energies, 6 runs (12 atoms, 75 k-points): from 8 s (bands at 19 k-points) to 25 s (bands at 78 k-points) on 16 vCPUs (Intel Xeon), summing to 96 s.", "Gaussian-process model of a hybrid's correction to the bands, 4 runs: 1 to 3 s each on 4 vCPUs (AMD EPYC), summing to 9 s.", "HSE06+SOC single point with band energies, 3 runs (12 atoms, 3×3×3 k-mesh, light settings): from 66 s (bands at 15 k-points) to 2.7 min (bands at 19 k-points) on 16 vCPUs, summing to 5.2 min.", "BoltzTraP2, band interpolation and Boltzmann transport (12 atoms, 15 bands, 187 irreducible k-points): 10 s on 4 vCPUs (AMD EPYC).", "BoltzTraP2, band interpolation and search for valleys (12 atoms, 15 bands, 187 irreducible k-points): 3 s on 4 vCPUs (AMD EPYC).", "Together these used 1.9 vCPU-hours."]}}